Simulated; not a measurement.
{"formula": "AlP0.892As0.108", "space_group": "F-43m", "property": "random alloy", "of": {"alloy": "AlP1-xAsx", "x": 0.108}, "method": {"name": "r²SCAN on a special quasirandom cell of 130 atoms, at 0 K and without the entropy of mixing; the gap is HSE06's without spin–orbit coupling, self-consistent on one k-point, plus what a dense mesh adds in the end members, and with degenerate band edges averaged", "program": "The DFT code, and icet 4.0 for the arrangement", "known_error": "In our tests on 14 alloys of tetrahedral semiconductors, the gap (with spin–orbit coupling, where that was calculated) was on average 0.2 eV narrower than the measured one (mostly at low temperature); outside the nitrides the bowing was on average 0.1 eV off, and usually too small; and six alloys' interaction parameters lay on average 0.03 eV from those fitted to phase diagrams, usually above."}, "notes": ["The distances are means over each shared site's 4 nearest atoms.", "Our list of phases has no other structure of this formula, so none was compared."], "structure": {"cell": {"a": 5.499}, "sites": [["Al", "4a", 0, 0, 0], [{"P": 0.892, "As": 0.108}, "4c", 0.25, 0.25, 0.25]], "relaxed_in": "r²SCAN", "starting_structure": "one between the relaxed AlP and AlAs, both begun in the structure of AlP, which is a measured one from the Crystallography Open Database"}, "values": {"band_gap_eV": 2.24, "band_gap_with_spin_orbit_eV": 2.21, "gap_type": "indirect", "valence_top_at": "Γ", "conduction_bottom_at": "X", "bowing_at_this_x_eV": 0.27, "end_members_gaps_in_this_structure_eV": {"AlP": 2.29, "AlAs": 2.09}, "mixing_energy_meV_per_atom": 2.0, "interaction_parameter_eV_per_shared_site": 0.041, "formation_energy_eV_per_atom": -0.731, "density_g_per_cm3": 2.5, "volume_Å3_per_atom": 20.79, "volume_above_vegards_law_percent": -0.1, "mean_nearest_neighbour_distances_Å": {"Al–P": 2.37, "Al–As": 2.44}}, "ground_state": {"method": "r²SCAN", "program": "dft", "energy_above_hull_meV_per_atom": 2}, "notes_on_the_results": {"notes": ["The gap with spin–orbit coupling is HSE06's, less the 0.03 eV that the coupling takes from r²SCAN's gap in this cell.", "The structure is the supercell's average, in AlP's symmetry, and the atoms lie up to 0.08 Å from its sites. A learned potential took the relaxation's first steps, and DFT finished it.", "The formation energy is relative to fcc Al, black P (measured enthalpies start from red P or else from white P, which lies higher) and black As (not its usual form)."]}, "run_times": {"this_property": ["The learned potential PET-MAD, first guess at the structure, which DFT may not use, 2 runs (2 atoms): 10 to 13 s each on 4 vCPUs.", "r²SCAN single point, 6 runs (2 atoms): from 2 s (1,024 k-points) to 8 s (520 k-points) on 4 vCPUs, summing to 26 s.", "r²SCAN relaxation, 2 runs (2 atoms, 6×6×6 k-mesh): 3 s (3 steps) and 4 s (4 steps) on 4 vCPUs (Intel Xeon).", "r²SCAN relaxation (130 atoms, 2×2×2 k-mesh, 4 steps): 11 min on 16 vCPUs (AMD EPYC).", "r²SCAN single point with band energies, 10 runs (2 atoms): from 1 s (6×6×6 k-mesh, bands at 27 k-points) to 4 s (65 k-points, bands at 3 k-points) on 4 vCPUs, summing to 26 s.", "r²SCAN single point with band energies (130 atoms, 1 k-point, bands at 4 k-points): 3.8 min on 16 vCPUs (AMD EPYC).", "The learned potential PET-MAD, relaxations of the shaken end members, with the choice of their supercell (130 atoms): 56 s on 4 vCPUs (Intel Xeon).", "HSE06 single point with band energies, 4 runs (2 atoms, bands at 3 k-points): from 4 s (6×6×6 k-mesh) to 86 s (65 k-points) on 16 vCPUs, summing to 2.0 min.", "icet and the learned potential PET-MAD, search for a special quasirandom structure, and its relaxation to start DFT from (130 atoms): 30 s on 4 vCPUs (Intel Xeon).", "r²SCAN+SOC single point with band energies, 2 runs (2 atoms, 65 k-points, bands at 3 k-points): 8 to 10 s each on 4 vCPUs (AMD EPYC).", "r²SCAN+SOC single point with band energies (130 atoms, 1 k-point, bands at 2 k-points): 1.7 h on 16 vCPUs (AMD EPYC).", "HSE06 single point with unfolded bands (130 atoms, 1 k-point, bands at 2 k-points): 19 min on 16 vCPUs (Intel Xeon).", "Together these used 37 vCPU-hours.", "Its runs, timed or not, include those on its pure end members."]}}